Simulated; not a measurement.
{"formula": "Hf2Ti4In3N3", "space_group": "C2/c", "property": "orbital make-up of the electronic states", "method": {"name": "r²SCAN, with Löwdin's projections of the states", "program": "our DFT code", "known_error": "In our tests on 61 crystals, our DFT code and VASP agreed within 0.05 eV on a centre and 1 point on a share nine times in ten, but another choice of orbitals often changes a share by 10 to 60% of itself, and typically moves a centre by 0.1 eV, or by 0.3 for an early metal's d and 0.7 for a metal's p."}, "notes": ["Our DFT code projects the states on free atoms' orbitals, made orthogonal by Löwdin's method, and our own script averages over energy, so counts and shares are approximate.", "A shell's centre is the mean energy of the middle 80% of its filled states, over all its element's atoms, and its marks are the means around their 10% and 90% points. Its count includes its share of the bonds, so a formally empty shell has one too.", "What a shell has below the lowest energy that is counted, as in the 2s bands of N, O and F, is left out, so its count can be short.", "Energies are from the Fermi level, and states are counted down to −12 eV, or −17 for In 5s. A shell may have gaps between its marks, so its centre is a mean and needn't be a level. Weight in a distant band can pull a mark far out, and the centre too.", "Densities of states are of both spins, and are converged to about 5%, except beside narrow peaks and in dips. Those at the Fermi level are averaged over about 0.1 eV, so beside a steep edge they take in its tail.", "The rest of the states lies in shells that aren't named, such as most elements' outer s, or in no orbital, as between the atoms. Most metals' empty p shells aren't projected on, so their neighbours' counts and shares take in part of that weight.", "These states are calculated without spin–orbit coupling, which would split Hf 5d and In 5p."], "structure": {"cell": {"a": 9.383, "b": 5.419, "c": 14.611, "beta": 102.37}, "sites": [["Hf", "8f", 0.0538, 0.0832, 0.9125], ["Ti", "8f", 0.1096, 0.4165, 0.0784], ["Ti", "8f", 0.2239, 0.4169, 0.4216], ["In", "4e", 0, 0.5623, 0.25], ["In", "8f", 0.1774, 0.094, 0.2503], ["N", "4c", 0.25, 0.25, 0], ["N", "8f", 0.0842, 0.2523, 0.5]], "relaxed_in": "r²SCAN", "starting_structure": "a calculated one from the Open Quantum Materials Database"}, "values": {"filled_shells": {"Hf 5d": {"electrons_per_atom": 2.8, "centre_eV": -3.18, "lower_mark_eV": -6.6, "upper_mark_eV": -0.6}, "Ti 3d": {"electrons_per_atom": 2.7, "centre_eV": -2.42, "lower_mark_eV": -6.1, "upper_mark_eV": -0.3}, "In 5s": {"electrons_per_atom": 1.1, "centre_eV": -6.05, "lower_mark_eV": -9.2, "upper_mark_eV": -2.5}, "In 5p": {"electrons_per_atom": 2.3, "centre_eV": -3.31, "lower_mark_eV": -7.5, "upper_mark_eV": -1.3}, "N 2p": {"electrons_per_atom": 4.1, "centre_eV": -5.74, "lower_mark_eV": -6.9, "upper_mark_eV": -4.8}}, "states_at_the_fermi_level_per_eV_per_atom": 0.47, "mean_states_per_eV_per_atom_in_ranges_from_the_fermi_level": {"−1.5 to 0 eV": 0.39, "−0.3 to 0 eV": 0.45, "0 to 0.3 eV": 0.44, "0 to 1.5 eV": 0.66}, "shares_at_the_fermi_level_percent": {"Ti 3d": 68, "Hf 5d": 17, "In 5p": 8, "N 2p": 2, "In 5s": 1, "the rest": 4}, "states_at_the_fermi_level_per_eV_per_atom_of_its_element": {"Hf 5d": 0.48, "Ti 3d": 0.97, "In 5s": 0.012, "In 5p": 0.14, "N 2p": 0.045}}, "ground_state": {"method": "r²SCAN", "program": "our DFT code", "energy_above_hull_meV_per_atom": 10, "magnetic_order": "none"}, "notes_on_the_results": {"notes": ["Within 1.5 eV of the Fermi level the density of states, per eV and atom and averaged over about 0.1 eV, is highest (0.89) at +1.40 eV. Within 1.5 eV of the Fermi level it is lowest (0.27) at −0.70 eV."]}, "run_times": {"this_property": ["Our DFT code, r²SCAN single point with density of states (24 atoms, 8×8×8 k-mesh, 14×14×14 k-mesh for the density of states): 8.6 min on 16 vCPUs (Intel Xeon)."]}}